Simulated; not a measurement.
{"formula": "SnBiAsS", "space_group": "Pmm2", "property": "band gap", "method": {"name": "HSE06, without phonons or spin–orbit coupling, but for the values that name the coupling", "program": "dft", "known_error": "In our tests HSE06 closed several narrow gaps, of up to 0.3 eV, and an optical one of 0.75 eV. A zero can also be false where the real crystal has a lower symmetry."}, "notes": ["The calculation keeps the crystal's symmetry, so it could miss a gap that needs orbitals or charges to order, or atoms to pair."], "values": {"band_gap_eV": 0.0, "band_gap_with_spin_orbit_eV": 0.0}, "structure": {"cell": {"a": 4.09, "b": 5.862, "c": 4.353}, "sites": [["Sn", "1a", 0, 0, 0], ["Bi", "1d", 0.5, 0.5, 0.4945], ["As", "1b", 0, 0.5, 0.0665], ["S", "1c", 0.5, 0, 0.5892]], "relaxed_in": "r²SCAN+rVV10", "starting_structure": "a calculated one from the Alexandria database"}, "ground_state": {"method": "r²SCAN+rVV10", "program": "dft", "energy_above_hull_meV_per_atom": 75, "band_gap_eV": 0.0, "band_gap_with_spin_orbit_eV": 0.0, "magnetic_order": "none"}, "notes_on_the_results": {"notes": ["The valence and conduction bands overlap, by at least 0.58 eV.", "When HSE06 is made self-consistent with spin–orbit coupling, any gap is still under 0.05 eV.", "The remaining notes are on the crystal's structure and ground state.", "Spin–orbit coupling takes the ground state's density of states at the Fermi level from 0.06 to 0.09 per eV per atom."]}, "run_times": {"this_property": ["HSE06 single point with band energies (4 atoms, 180 k-points, bands at 13 k-points): 26 s on 16 vCPUs (Intel Xeon).", "HSE06+SOC single point with band energies (4 atoms, 180 k-points, bands at 5 k-points): 91 s on 16 vCPUs (Intel Xeon).", "Together these used 31 vCPU-minutes."]}}